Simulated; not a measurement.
{"material": "TiAl on N-terminated diamond(001)", "family": "contacts to diamond", "design": {"semiconductor": "diamond", "face": "(001)", "contact": "TiAl", "termination": "N"}, "name": "TiAl on N-terminated diamond(001)", "semiconductor": "diamond", "semiconductor_face": "(001)", "contact": "TiAl", "contact_structure": "L1₀", "contact_space_group": "P4/mmm", "spin": "none, so any magnetic order is left out", "terminating_element": "N", "segregated_element": null, "method": "Periodic cells of alternating semiconductor and contact, each with two interfaces and its own orientation of the contact, which takes the strain. The learned potential PET-MAD chose each cell's endings and arrangement. Our DFT code then relaxed all but the semiconductor's middle in r²SCAN (PAW, 480 eV). A barrier joins r²SCAN's Fermi level to the bulk's HSE06 band edges through the electrostatic potential in that middle, with spin–orbit coupling in the valence edge. It and the interface energy are means of the cell's two interfaces. The interface energy is against the bulk semiconductor and the strained contact, whose strain energy is the learned potential's, at the chemical potentials given, which are in the middle of any range that is left free, and against the pure element for any added atoms. That with no reservoir has each cell at the potentials that favour it least, of those that the two crystals allow. A relaxation has settled once its forces are under 0.12 eV/Å and the next step promises under 0.03 eV, or once they are under 0.35 eV/Å and two steps have gained under 0.03 eV.", "check_against_measurements": {"summary": "This method failed its comparison with measurements on such contacts. Against published hole barriers of 38 contacts on bare or terminated diamond, it was 0.62 eV off (root mean square), and 0.31 eV too high on average. The difference between two contacts or terminations was 0.66 eV off, which ties with the 0.67 eV of predicting none. Compounds and interface energies are unchecked. That comparison came before terminated faces were made to keep their order, and a rerun of most of those cases was no better. The calculated gap is 5.30 eV, against a measured 5.47 (as quoted by Baumann and Nemanich, Journal of Applied Physics 83, 2072, 1998). So these values are this method's, and aren't known to be a real contact's.", "properties": {}}, "notes": ["with one cell, the barrier is that of the arrangement found, and another search could give a different one", "every interface is clean and at 0 K; the search lets the outer 3 to 4 Å of each crystal mix, which for a reactive metal can take up most or all of the contact, as that may be only 11 Å thick", "the search is short and can miss the lowest arrangement, and the barriers have no image lowering or band bending", "the k-mesh is shifted to leave out the zone's centre, so states at a band's very edge aren't sampled; a negative barrier means that the Fermi level lies in the band, and its size is rough", "VASP supplied the band edges' small steps from the k-mesh to the true extrema, and the spin–orbit shift", "each face has one terminating atom for each of its outer atoms, and the search favoured arrangements that keep that layer on it under the contact"], "electron_barrier_eV": 3.69, "hole_barrier_eV": 1.61, "hse06_band_gap_eV": 5.3, "interface_energy_J_per_m2": 0.76, "interface_energy_with_no_reservoir_J_per_m2": 1.22, "values_are": "means over the cells", "cells_without_a_result": 0, "barrier_standard_error_eV": 0.17, "barrier_standard_error_is": "from the 0.17 eV by which such a contact's cells usually scatter", "chemical_potentials_against_the_elements_eV": {"C": 0.0, "Ti": -0.45, "Al": -0.45}, "cells": [{"contact_face": "(001)", "contact_strains_percent": [0.1, 0.1], "area_angstrom2": 31.7, "formula": "C100Al12N10Ti16", "electron_barrier_eV": 3.69, "hole_barrier_eV": 1.61, "interface_energy_J_per_m2": 0.76, "k_mesh": [6, 6, 1], "largest_force_eV_per_angstrom": 0.32, "relaxation_settled": true, "thickest_mixed_layer_angstrom": 0.0, "contact_atoms": 28, "contact_atoms_over_3.6_angstrom_from_the_semiconductors": 20, "structure_from_the_learned_potential": {"lattice_angstrom": [[2.518, 5.035, 0.0], [-5.035, 2.518, 0.0], [-2.504, 1.253, 34.152]], "species": ["Al", "Al", "Al", "Al", "Ti", "Ti", "Ti", "Ti", "N", "N", "N", "N", "N", "C", "C", "C", "C", "C", "C", "C", "C", "C", "C", "C", "C", "C", "C", "C", "C", "C", "C", "C", "C", "C", "C", "C", "C", "C", "C", "C", "C", "C", "C", "C", "C", "C", "C", "C", "C", "C", "C", "C", "C", "C", "C", "C", "C", "C", "C", "C", "C", "C", "C", "C", "C", "C", "C", "C", "C", "C", "C", "C", "C", "C", "C", "C", "C", "C", "C", "C", "C", "C", "C", "C", "C", "C", "C", "C", "C", "C", "C", "C", "C", "C", "C", "C", "C", "C", "C", "C", "C", "C", "C", "C", "C", "C", "C", "C", "C", "C", "C", "C", "C", "N", "N", "N", "N", "N", "Ti", "Ti", "Ti", "Ti", "Al", "Al", "Al", "Al", "Ti", "Ti", "Ti", "Ti", "Al", "Al", "Al", "Al", "Ti", "Ti", "Ti", "Ti"], "cartesian_positions_angstrom": [[-3.702, 2.761, -13.49], [-1.106, 1.439, -13.473], [0.082, 4.016, -13.376], [-2.373, 5.227, -13.336], [0.684, 2.193, -11.385], [2.151, 4.696, -11.363], [-2.306, 2.411, -11.243], [-0.973, 4.727, -10.702], [0.744, 3.813, -10.246], [-0.063, 1.248, -9.752], [-2.657, 3.74, -9.73], [-2.231, 6.27, -9.684], [0.033, 6.232, -9.65], [1.47, 3.747, -9.006], [-3.853, 3.764, -8.897], [-1.443, 3.795, -8.89], [-1.246, 1.226, -8.882], [-1.16, 6.315, -8.799], [1.258, 2.52, -8.042], [-1.264, 2.529, -8.034], [1.297, 4.999, -8.026], [-1.272, 5.028, -7.971], [-3.764, 2.533, -7.953], [0.0, 2.537, -7.149], [0.01, 4.993, -7.133], [-2.516, 7.544, -7.104], [-2.522, 5.04, -7.104], [-2.506, 2.526, -7.099], [0.003, 1.264, -6.234], [0.005, 3.77, -6.232], [0.006, 6.281, -6.236], [-2.511, 3.777, -6.213], [-2.525, 6.29, -6.21], [-1.252, 3.782, -5.332], [-1.259, 1.258, -5.343], [-3.775, 3.782, -5.334], [-1.251, 6.289, -5.336], [1.255, 3.773, -5.328], [1.258, 5.036, -4.448], [-3.778, 2.52, -4.452], [-1.259, 2.518, -4.451], [-1.257, 5.036, -4.449], [1.259, 2.515, -4.444], [0.0, 5.036, -3.561], [-2.518, 2.518, -3.561], [-2.518, 5.036, -3.561], [0.0, 0.0, -3.561], [0.0, 2.518, -3.561], [0.0, 6.294, -2.67], [-2.518, 3.777, -2.67], [-2.518, 6.294, -2.67], [0.0, 1.259, -2.67], [0.0, 3.777, -2.67], [1.259, 3.777, -1.78], [-1.259, 1.259, -1.78], [-1.259, 3.777, -1.78], [-1.259, 6.294, -1.78], [-3.777, 3.777, -1.78], [1.259, 5.036, -0.89], [-1.259, 2.518, -0.89], [-1.259, 5.036, -0.89], [-3.777, 2.518, -0.89], [1.259, 2.518, -0.89], [-2.518, 5.036, 0.0], [0.0, 0.0, 0.0], [0.0, 2.518, 0.0], [0.0, 5.036, 0.0], [-2.518, 2.518, 0.0], [-2.518, 6.294, 0.89], [0.0, 1.259, 0.89], [0.0, 3.777, 0.89], [-2.518, 1.259, 0.89], [-2.518, 3.777, 0.89], [-1.259, 3.777, 1.78], [-1.259, 6.294, 1.78], [-3.777, 3.777, 1.78], [1.259, 3.777, 1.78], [-1.259, 1.259, 1.78], [-1.259, 5.036, 2.67], [-3.777, 2.518, 2.67], [1.259, 2.518, 2.67], [1.259, 5.036, 2.67], [-1.259, 2.518, 2.67], [0.0, 2.518, 3.561], [0.0, 5.036, 3.561], [-2.518, 2.518, 3.561], [-2.518, 5.036, 3.561], [0.0, 0.0, 3.561], [-0.003, 1.26, 4.447], [-2.529, 6.292, 4.457], [-2.517, 1.263, 4.452], [0.008, 3.779, 4.46], [-2.525, 3.772, 4.453], [-1.262, 6.301, 5.332], [-3.787, 3.779, 5.329], [-1.255, 1.256, 5.346], [-1.255, 3.782, 5.343], [1.255, 3.789, 5.361], [-1.251, 5.053, 6.216], [-3.774, 5.032, 6.222], [-3.788, 2.529, 6.214], [-1.254, 2.49, 6.236], [1.253, 5.062, 6.269], [-2.506, 5.047, 7.076], [-2.535, 2.505, 7.087], [0.032, 2.492, 7.143], [-0.018, 5.051, 7.152], [-0.002, -0.002, 7.158], [-2.425, 3.792, 7.923], [0.008, 3.748, 8.002], [-0.189, 6.311, 8.018], [-2.594, 6.282, 8.018], [0.196, 1.23, 8.124], [-1.231, 3.704, 8.767], [-3.502, 3.743, 8.802], [-1.403, 6.25, 8.856], [1.193, 3.756, 8.873], [-0.521, 1.294, 9.37], [-2.239, 2.207, 9.826], [-1.044, 4.915, 10.361], [0.892, 2.177, 10.482], [1.955, 4.706, 10.502], [-3.622, 2.704, 12.456], [-1.166, 1.497, 12.495], [0.164, 3.96, 12.591], [-2.434, 5.275, 12.609], [-0.501, 5.876, 14.575], [2.026, 4.632, 14.6], [-1.766, 3.338, 14.583], [0.762, 2.096, 14.575], [-3.646, 2.725, 16.642], [-1.129, 1.467, 16.644], [-2.388, 5.243, 16.628], [0.13, 3.983, 16.63], [-0.496, 5.869, 18.694], [2.013, 4.595, 18.688], [-1.749, 3.37, 18.671], [0.76, 2.099, 18.699]]}, "structure_relaxed_in_r2scan": {"lattice_angstrom": [[2.518, 5.035, 0.0], [-5.035, 2.518, 0.0], [-2.507, 1.259, 33.997]], "species": ["Al", "Al", "Al", "Al", "Ti", "Ti", "Ti", "Ti", "N", "N", "N", "N", "N", "C", "C", "C", "C", "C", "C", "C", "C", "C", "C", "C", "C", "C", "C", "C", "C", "C", "C", "C", "C", "C", "C", "C", "C", "C", "C", "C", "C", "C", "C", "C", "C", "C", "C", "C", "C", "C", "C", "C", "C", "C", "C", "C", "C", "C", "C", "C", "C", "C", "C", "C", "C", "C", "C", "C", "C", "C", "C", "C", "C", "C", "C", "C", "C", "C", "C", "C", "C", "C", "C", "C", "C", "C", "C", "C", "C", "C", "C", "C", "C", "C", "C", "C", "C", "C", "C", "C", "C", "C", "C", "C", "C", "C", "C", "C", "C", "C", "C", "C", "C", "N", "N", "N", "N", "N", "Ti", "Ti", "Ti", "Ti", "Al", "Al", "Al", "Al", "Ti", "Ti", "Ti", "Ti", "Al", "Al", "Al", "Al", "Ti", "Ti", "Ti", "Ti"], "cartesian_positions_angstrom": [[-3.81, 2.782, -13.5], [-1.202, 1.444, -13.482], [-0.009, 4.024, -13.402], [-2.479, 5.245, -13.35], [0.551, 2.251, -11.401], [2.105, 4.695, -11.382], [-2.391, 2.447, -11.252], [-1.021, 4.724, -10.708], [0.716, 3.822, -10.259], [-0.047, 1.248, -9.756], [-2.63, 3.735, -9.718], [-2.266, 6.252, -9.696], [0.017, 6.227, -9.675], [1.45, 3.744, -9.014], [-3.842, 3.766, -8.902], [-1.432, 3.799, -8.885], [-1.25, 1.238, -8.901], [-1.176, 6.313, -8.81], [1.25, 2.521, -8.044], [-1.272, 2.535, -8.038], [1.289, 5.006, -8.043], [-1.276, 5.027, -7.967], [-3.764, 2.531, -7.969], [-0.01, 2.54, -7.153], [0.01, 5.004, -7.132], [-2.516, 7.544, -7.115], [-2.53, 5.044, -7.103], [-2.512, 2.524, -7.103], [-0.005, 1.265, -6.25], [0.004, 3.772, -6.234], [0.008, 6.286, -6.231], [-2.518, 3.78, -6.218], [-2.53, 6.295, -6.216], [-1.257, 3.779, -5.341], [-1.254, 1.261, -5.344], [-3.785, 3.777, -5.344], [-1.26, 6.288, -5.343], [1.253, 3.778, -5.332], [1.258, 5.038, -4.448], [-3.777, 2.516, -4.455], [-1.259, 2.521, -4.452], [-1.256, 5.034, -4.45], [1.258, 2.515, -4.45], [0.0, 5.036, -3.561], [-2.518, 2.518, -3.561], [-2.518, 5.036, -3.561], [0.0, 0.0, -3.561], [0.0, 2.518, -3.561], [0.0, 6.294, -2.67], [-2.518, 3.777, -2.67], [-2.518, 6.294, -2.67], [0.0, 1.259, -2.67], [0.0, 3.777, -2.67], [1.259, 3.777, -1.78], [-1.259, 1.259, -1.78], [-1.259, 3.777, -1.78], [-1.259, 6.294, -1.78], [-3.777, 3.777, -1.78], [1.259, 5.036, -0.89], [-1.259, 2.518, -0.89], [-1.259, 5.036, -0.89], [-3.777, 2.518, -0.89], [1.259, 2.518, -0.89], [-2.518, 5.036, 0.0], [0.0, 0.0, 0.0], [0.0, 2.518, 0.0], [0.0, 5.036, 0.0], [-2.518, 2.518, 0.0], [-2.518, 6.294, 0.89], [0.0, 1.259, 0.89], [0.0, 3.777, 0.89], [-2.518, 1.259, 0.89], [-2.518, 3.777, 0.89], [-1.259, 3.777, 1.78], [-1.259, 6.294, 1.78], [-3.777, 3.777, 1.78], [1.259, 3.777, 1.78], [-1.259, 1.259, 1.78], [-1.259, 5.036, 2.67], [-3.777, 2.518, 2.67], [1.259, 2.518, 2.67], [1.259, 5.036, 2.67], [-1.259, 2.518, 2.67], [0.0, 2.518, 3.561], [0.0, 5.036, 3.561], [-2.518, 2.518, 3.561], [-2.518, 5.036, 3.561], [0.0, 0.0, 3.561], [-0.01, 1.259, 4.447], [-2.518, 6.295, 4.455], [-2.515, 1.26, 4.444], [-0.001, 3.777, 4.456], [-2.515, 3.774, 4.452], [-1.252, 6.302, 5.33], [-3.788, 3.778, 5.325], [-1.26, 1.259, 5.346], [-1.253, 3.768, 5.35], [1.255, 3.786, 5.352], [-1.254, 5.047, 6.214], [-3.776, 5.031, 6.219], [-3.794, 2.529, 6.215], [-1.25, 2.486, 6.251], [1.255, 5.058, 6.26], [-2.508, 5.049, 7.077], [-2.54, 2.511, 7.079], [0.035, 2.491, 7.152], [-0.01, 5.052, 7.146], [-0.01, 0.009, 7.162], [-2.44, 3.797, 7.921], [0.008, 3.756, 8.012], [-0.178, 6.316, 7.994], [-2.587, 6.283, 8.011], [0.187, 1.234, 8.127], [-1.245, 3.71, 8.783], [-3.529, 3.736, 8.807], [-1.376, 6.248, 8.828], [1.21, 3.766, 8.868], [-0.545, 1.306, 9.373], [-2.282, 2.206, 9.817], [-1.128, 4.96, 10.362], [0.85, 2.177, 10.495], [1.818, 4.766, 10.51], [-3.729, 2.727, 12.462], [-1.258, 1.505, 12.514], [0.065, 3.963, 12.593], [-2.544, 5.299, 12.611], [-0.63, 5.901, 14.499], [1.906, 4.646, 14.569], [-1.865, 3.345, 14.539], [0.66, 2.107, 14.531], [-3.762, 2.741, 16.559], [-1.236, 1.486, 16.556], [-2.495, 5.262, 16.554], [0.015, 4.0, 16.551], [-0.598, 5.884, 18.579], [1.913, 4.604, 18.57], [-1.868, 3.388, 18.541], [0.63, 2.124, 18.61]]}}], "notes_on_the_results": {"notes": ["the search could add or remove atoms at the chemical potentials given, as if from a reservoir, and the interface energy includes what that gained; had the two crystals been their only source, with pure elements left over, the same cells would give 1.22 J/m², or less if those elements reacted in turn"]}, "run_times": ["structure search with the learned potential PET-MAD, 2 runs (138 atoms): 607 to 1,066 s each on 16 vCPUs (AMD EPYC, Intel Xeon).", "r²SCAN relaxation in our DFT code (138 atoms): 266 s on 16 vCPUs (Intel Xeon).", "r²SCAN single point in our DFT code (138 atoms): 583 s on 16 vCPUs (Intel Xeon)."]}